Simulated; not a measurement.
{"formula": "TlBaIO6", "space_group": "P-31c", "property": "relaxed structure and formation energy", "method": {"name": "r²SCAN", "program": "our DFT code", "known_error": "On oxides and halides in our tests, it missed measured formation enthalpies by 0.07 eV per atom and volumes by 1% on average. Its competing phases and elements may have used any of our builds. Put on one zero, their energies agreed within 0.13 meV per atom in nine of ten, but about one magnetic run in fifty ended in another state."}, "notes": ["A learned potential took the relaxation's first steps, and DFT finished it. No distortion of lower symmetry was looked for, except any that an order of spins or orbitals brings, so the crystal may be unstable against one.", "The values with spin–orbit coupling rest on a further run, with no atom moved. All the others leave it out. In our tests on six compounds, our DFT code and VASP differed by 0.01 eV per atom on average in the coupling's effect on the formation energy.", "The hull is built from a list of measured and predicted phases of these elements, in the same method. Most of those were relaxed by a learned potential and then loosely by DFT, which in a few left the potential's cell as it was.", "Without spin–orbit coupling, which lowers free atoms of Tl, Pb, Bi and Po, the cohesive energy is too high.", "The gap in r²SCAN is typically 20 to 30% too narrow, by our tests."], "values": {"formation_energy_eV_per_atom": -1.207, "energy_above_hull_meV_per_atom": 0, "cohesive_energy_eV_per_atom": 3.7, "band_gap_eV": 2.22, "gap_is_direct": false, "least_direct_gap_eV": 2.26, "density_g_per_cm3": 6.22, "volume_Å3_per_atom": 16.75, "magnetic_order": "none", "formation_energy_with_spin_orbit_eV_per_atom": -1.186, "band_gap_with_spin_orbit_eV": 2.23, "least_direct_gap_with_spin_orbit_eV": 2.25, "dimensions_of_bonding": 3, "is_polar": false, "nearest_neighbours_Å": {"I–O": 1.89, "Tl–O": 2.26, "Ba–O": 2.71}, "neighbours": {"Tl": "6 O at 2.26 Å", "Ba": "6 O at 2.71 Å [BaO₆ octahedron, angles 85 to 95°]", "I": "6 O at 1.89 Å [IO₆ octahedron, angles 87 to 94°]", "O": "1 I at 1.89 Å, 1 Tl at 2.26 Å (I–O–Tl 101°) and 1 Ba at 2.71 Å"}, "lowest_mixture_of_other_formulas": [{"formula": "Tl6IO12", "space_group": "R-3", "share_of_atoms": 0.352, "formation_energy_eV_per_atom": -0.712, "structure_is_from": "Alexandria"}, {"formula": "Ba5I2O12", "space_group": "Pnma", "share_of_atoms": 0.308, "formation_energy_eV_per_atom": -2.07, "structure_is_from": "the Materials Project"}, {"formula": "Ba(IO3)2", "space_group": "C2/c", "share_of_atoms": 0.271, "formation_energy_eV_per_atom": -1.139, "structure_is_from": "the Materials Project"}, {"formula": "O2", "space_group": "C2/m", "share_of_atoms": 0.069, "formation_energy_eV_per_atom": -0.028, "structure_is_from": "the Materials Project"}], "energy_above_that_mixture_meV_per_atom": -8}, "structure": {"cell": {"a": 5.583, "c": 11.167}, "sites": [["Tl", "2c", "1/3", "2/3", 0.25], ["Ba", "2b", 0, 0, 0], ["I", "2d", "2/3", "1/3", 0.25], ["O", "12i", 0.049, 0.4005, 0.6513]], "relaxed_in": "r²SCAN", "before_relaxation": {"source": "a guess, made by putting other elements into another crystal's structure, and relaxing or resizing it with learned potentials", "space_group": "P-31c", "cell": {"a": 5.588, "c": 11.179}, "sites": [["Tl", "2c", "1/3", "2/3", 0.25], ["Ba", "2b", 0, 0, 0], ["I", "2d", "2/3", "1/3", 0.25], ["O", "12i", 0.0469, 0.4002, 0.6506]]}}, "notes_on_the_results": {"notes": ["Through its 6 O, Tl shares edges with 3 I, and corners with 6 Ba. Through its 6 O, Ba shares corners with 6 Tl and 6 I. Through its 6 O, I shares edges with 3 Tl, and corners with 6 Ba.", "The formation energy is relative to hcp Tl, bcc Ba, solid I₂ and O₂ molecules.", "Another structure of this formula, one from Alexandria in space group P312, lies 4 meV per atom above the crystal, which counts as a tie, and has nearly the same volume.", "The relaxed crystal is itself among the listed phases, one built by analogy with a form of TlCaIO₆.", "No moments survive from a start with parallel spins.", "The band gap is indirect, from a point near k = (0.66, −0.32, 0.47) to Γ. The least direct gap lies at Γ. Here k is in the reciprocal axes of the conventional cell."]}, "run_times": {"relaxation_and_ground_state": ["The learned potential PET-MAD, first guess at the structure, which DFT may not use (18 atoms): 10 s on 4 vCPUs (AMD EPYC).", "Our DFT code, r²SCAN single point, 3 runs (18 atoms): from 15 s (32 k-points) to 25 s (196 k-points) on 4 vCPUs (Intel Xeon), summing to 62 s.", "Our DFT code, r²SCAN relaxation (18 atoms, 32 k-points, 5 steps): 26 s on 4 vCPUs (Intel Xeon).", "Our DFT code, r²SCAN single point with band energies, 3 runs (18 atoms, 32 k-points): from 15 s (bands at 21 k-points) to 33 s (bands at 36 k-points) on 4 vCPUs (Intel Xeon), summing to 64 s.", "Our DFT code, r²SCAN+SOC single point with band energies (18 atoms, 32 k-points, bands at 9 k-points): 17 s on 16 vCPUs (Intel Xeon).", "Together these used 15 vCPU-minutes."]}}